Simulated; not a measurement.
{"formula": "Na4AgPu3S8", "space_group": "R-3m", "property": "magnetic ground state among collinear orders", "method": {"name": "r²SCAN", "program": "dft", "known_error": "On compounds of Ce, Yb and the actinides in our tests, it told rightly whether a magnet has a net moment or is an antiferromagnet in 29 of 41, and gave moments to 30 of 43 that have no magnetic order. Its competing phases and elements may have used any of our builds. Put on one zero, their energies agreed within 0.13 meV per atom in nine of ten, but about one magnetic run in fifty ended in another state."}, "notes": ["The moments are spins alone, and a site's is that within a sphere whose radius is about 0.4 of its atom's shortest bond.", "A label such as S1 counts that element's sites, in the structure's order.", "The values with spin–orbit coupling rest on a further run, with no atom moved and the spins started along c. All the others leave it out. A small change in an actinide's spin doesn't show that the coupling matters little.", "The polarisation is averaged over about 0.1 eV.", "A partly filled 5f shell has several states in r²SCAN, and a calculation can end in one that is up to 0.1 eV per atom above the lowest, with another gap and another ranking of the magnetic orders.", "The moments on plutonium are the spins alone, without the orbital moment, which opposes the spin and is usually as large or larger. The real moments on plutonium, and their order, may be quite different, or they may vanish. With five 5f electrons plutonium's real moment is about 1 μB at most, and with six it is zero, so a larger spin here doesn't mean a larger real moment.", "r²SCAN can give a metal moments that are too large, or that the real one lacks, and can choose the wrong order."], "caution": "Some of these results are doubtful; see the notes after them.", "values": {"magnetic_order": "ferromagnetic", "kind_of_order_is_decided_in_this_method": false, "net_moment_μB_per_formula_unit": 13.0, "magnetisation_T": 0.42, "site_moments_μB": {"Ag": -0.05, "Pu": [4.32, 4.28], "S1": -0.08, "S2": -0.1}, "spin_polarisation_at_fermi_level_percent": 100, "whole_band_gap_of_the_insulating_spin_eV": 1.87, "with_spin_orbit": {"sizes_of_spin_moments_μB": {"Pu": 4.11}, "net_spin_moment_μB_per_formula_unit": 12.55}, "without_it_on_the_same_k_points": {"sizes_of_spin_moments_μB": {"Pu": 4.3}, "net_spin_moment_μB_per_formula_unit": 13.0}, "list_of_orders_from_another_structure_or_filling": [{"order": "spins opposed in 2/3 of the Pu–Pu pairs at 3.99 Å, 1/3 at 6.91 Å and 1/3 at 6.99 Å", "energy_meV_per_magnetic_atom": -57}, {"order": "spins opposed in 2/3 of the Pu–Pu pairs at 3.99 Å, 2/3 at 6.91 Å and 2/3 at 6.99 Å", "energy_meV_per_magnetic_atom": -50}, {"order": "spins opposed in 2/3 of the Pu–Pu pairs at 3.99 Å, 2/3 at 6.91 Å and 1/3 at 6.99 Å", "energy_meV_per_magnetic_atom": -50}, {"order": "spins opposed in 2/3 of the Pu–Pu pairs at 3.99 Å, 1/3 at 6.91 Å and 2/3 at 6.99 Å", "energy_meV_per_magnetic_atom": -45}, {"order": "parallel spins", "energy_meV_per_magnetic_atom": 0}]}, "structure": {"cell": {"a": 7.993, "c": 19.771}, "sites": [["Na", "3a", 0, 0, 0], ["Na", "9e", 0.5, 0, 0], ["Ag", "3b", 0, 0, 0.5], ["Pu", "9d", 0.5, 0, 0.5], ["S", "6c", 0, 0, 0.2446], ["S", "18h", 0.1614, 0.8386, 0.0909]], "relaxed_in": "r²SCAN", "starting_structure": "a calculated one from the Alexandria database"}, "ground_state": {"method": "r²SCAN", "program": "dft", "energy_above_hull_meV_per_atom": 21}, "notes_on_the_results": {"notes": ["By their coarse meshes of k-points, the list's energies can be several meV off.", "The magnetic order is undecided, since an order that lay near or below parallel spins in rougher runs has no final run on this structure. The values are for the lowest that has one.", "This is the lowest state found from six collinear starts. The list's distances and energies, per Pu, are from rougher runs with fewer k-points, on the structure to which parallel spins first relaxed. With the two compared states relaxed and with the full k-points, the best other state lies 22 meV per Pu higher. The list leaves out further states, from +2.2 up.", "Parallel spins gain 77 meV per Pu by a distortion that changes the crystal's symmetry, to which an opposed order led. Much of that gain may come from another filling of the f orbitals, and not from the atoms' moves.", "A distortion to a lower symmetry strains the crystal by up to 0.4% and shifts atoms by up to 0.05 Å, which is averaged out in the structure that is given.", "Another order, which lay 2.2 meV per Pu above parallel spins in the rougher runs, has no final run on this state's structure. So their lead may be smaller.", "The list is from before parallel spins gained 77 meV per Pu, so its differences hold much of that gain, and aren't couplings of the spins.", "It is a half-metal, with its gap in the minority spin. r²SCAN puts the filled 5f levels of plutonium too high and the empty ones too low, which can close a gap, and then makes its magnetic order and spin polarisation unreliable."]}}